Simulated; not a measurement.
{"material": "amorphous Al₂Si₂O₇ on InP", "family": "amorphous insulators on silicon, germanium and other cubic channels", "design": {"channel": "InP", "host": "Si", "guest": "Al", "share": 0.5, "nitrogen": 0}, "what": "one cell of amorphous Al₂Si₂O₇", "formula": "Al22O77Si22", "method": "Quenched from the melt with the learned potential PET-MAD, which also gave the vibrations, and relaxed with its cell in r²SCAN (our DFT code). The gap with vibrations is from one snapshot, so its difference from the gap at rest is noisy. A gap is at Γ. It passes over one filled level for every 20 anions, and up to as many empty ones that are spread over fewer than ten atoms. The optical permittivity is from r²SCAN in VASP.", "check_against_measurements": {"summary": "This method failed its check, against internal photoemission from one group on 12 channels and photoemission from seven groups on silicon. Between channels, a change in the insulator's conduction edge over the channel's valence edge was 0.68 eV off (root mean square), where 0.5 was allowed and predicting no change gives 0.70. A change of insulator was 0.69 eV off for electrons, against 0.64, and 0.87 for holes, against 0.92. Without silica, both were about twice as far off as predicting no change. Against internal photoemission, the conduction edges of insulators other than silica lay 0.5 eV too low on silicon, on average, and 0.5 eV too high on germanium. Barriers for holes were 0.7 eV too high on average, and Al₂O₃'s and HfO₂'s on silicon 0.9 to 2.3 eV too high. Nine of the alloy channels weren't compared, SiGe among them. The channel's gap, which the barrier for electrons subtracts, is unchecked, as are the density, the permittivity and the bonds.", "properties": {}}, "caveats": ["By our own rule, a cell is partly crystallised if its cations' strongest Bragg peak is over half a perfect crystal's. Glassy ones have 0.15 to 0.4 of it, and some lie between.", "The hybrid's gaps of these glasses can miss those of real films by about 2 eV either way. Silica's is 9.9 eV against a measured 8.9 (Afanas'ev and Stesmans, 2000)."], "quench_ps": 13.8, "partly_crystallised": false, "density_g_cm3": 2.507, "optical_permittivity_zz": 2.336, "gap_ev": {"r2scan": 5.024, "hse06": 6.137, "dielectric_dependent_pbe0": 8.743, "dielectric_dependent_pbe0_with_vibrations": 8.454}, "cations": {"Al": {"anions_around": 4.318, "median_bond_angstrom": 1.792}, "Si": {"anions_around": 4.045, "median_bond_angstrom": 1.622}}, "largest_force_left_ev_angstrom": 0.033, "structure_from_learned_potential": {"lattice_angstrom": [[11.803, 0.0, 0.0], [0.0, 11.803, 0.0], [0.0, 0.0, 11.803]], "sites_fractional": [["O", 0.1156, 0.4632, 0.6664], ["O", 0.3762, 0.6022, 0.2198], ["O", 0.5454, 0.4663, 0.1972], ["O", 0.4542, 0.8989, 0.8343], ["O", 0.0601, 0.8923, 0.0791], ["O", 0.3458, 0.4019, 0.1213], ["O", 0.2331, 0.993, 0.4362], ["Si", 0.1996, 0.8617, 0.389], ["O", 0.643, 0.6414, 0.0984], ["O", 0.2216, 0.0183, 0.9764], ["O", 0.8066, 0.6466, 0.3369], ["O", 0.6249, 0.1025, 0.1844], ["O", 0.5128, 0.5118, 0.8629], ["O", 0.5805, 0.1395, 0.4216], ["Al", 0.4466, 0.8806, 0.3112], ["O", 0.3755, 0.4086, 0.3372], ["Si", 0.5241, 0.0543, 0.5052], ["Al", 0.6633, 0.1804, 0.3072], ["O", 0.0161, 0.7072, 0.6796], ["Si", 0.207, 0.688, 0.9467], ["O", 0.019, 0.0751, 0.3404], ["Si", 0.8625, 0.5966, 0.2185], ["Si", 0.3736, 0.2862, 0.0543], ["Al", 0.8873, 0.6182, 0.6919], ["Si", 0.6512, 0.5078, 0.1193], ["O", 0.7393, 0.0748, 0.8061], ["Al", 0.6745, 0.4285, 0.4037], ["O", 0.1567, 0.6495, 0.2907], ["O", 0.4981, 0.9256, 0.4466], ["Al", 0.9044, 0.9083, 0.5712], ["Al", 0.9725, 0.7829, 0.8271], ["Al", 0.7519, 0.0505, 0.6524], ["O", 0.1493, 0.4315, 0.3429], ["O", 0.0345, 0.5904, 0.4622], ["Si", 0.0074, 0.4004, 0.7228], ["O", 0.2588, 0.8061, 0.8736], ["Al", 0.3842, 0.5518, 0.812], ["O", 0.4643, 0.7185, 0.4985], ["O", 0.6689, 0.7596, 0.4587], ["O", 0.41, 0.0891, 0.567], ["Si", 0.0798, 0.0105, 0.7246], ["O", 0.8636, 0.2407, 0.4422], ["Al", 0.0356, 0.9713, 0.2121], ["O", 0.7429, 0.4015, 0.5292], ["O", 0.7609, 0.2078, 0.648], ["Al", 0.1647, 0.1094, 0.3339], ["O", 0.4322, 0.1905, 0.1345], ["O", 0.5033, 0.8107, 0.0382], ["O", 0.0481, 0.1625, 0.9901], ["Si", 0.5342, 0.9037, 0.946], ["Al", 0.2902, 0.0088, 0.5867], ["O", 0.2684, 0.5799, 0.9011], ["Al", 0.1451, 0.8963, 0.9554], ["Al", 0.2664, 0.6952, 0.2106], ["O", 0.6709, 0.322, 0.3107], ["O", 0.1501, 0.0832, 0.1793], ["O", 0.888, 0.6963, 0.1297], ["O", 0.4563, 0.3142, 0.9506], ["Si", 0.502, 0.0738, 0.1302], ["O", 0.5936, 0.5524, 0.403], ["O", 0.2342, 0.7309, 0.0722], ["Al", 0.3378, 0.7196, 0.5808], ["Si", 0.5612, 0.6809, 0.4043], ["O", 0.8642, 0.2481, 0.8848], ["O", 0.3848, 0.6905, 0.7335], ["O", 0.6173, 0.9961, 0.5944], ["O", 0.206, 0.0521, 0.6964], ["Si", 0.1709, 0.1252, 0.0428], ["Al", 0.5833, 0.844, 0.5596], ["O", 0.7796, 0.0512, 0.0473], ["O", 0.6335, 0.3166, 0.821], ["O", 0.8896, 0.9346, 0.1875], ["O", 0.7733, 0.4972, 0.1841], ["O", 0.3093, 0.817, 0.3106], ["Si", 0.4112, 0.472, 0.2192], ["O", 0.2649, 0.3763, 0.5238], ["O", 0.8934, 0.8078, 0.468], ["Al", 0.7211, 0.8057, 0.7686], ["O", 0.2438, 0.6012, 0.58], ["Si", 0.5637, 0.3934, 0.9079], ["O", 0.8095, 0.6275, 0.5688], ["O", 0.3353, 0.8668, 0.6476], ["Si", 0.8269, 0.2981, 0.5589], ["O", 0.4408, 0.9827, 0.2111], ["O", 0.8092, 0.9054, 0.6899], ["O", 0.0004, 0.1093, 0.7763], ["Si", 0.2449, 0.4644, 0.624], ["O", 0.9206, 0.4961, 0.7616], ["Si", 0.7595, 0.003, 0.1743], ["O", 0.0367, 0.9512, 0.6103], ["O", 0.9427, 0.3273, 0.6264], ["Al", 0.7447, 0.2273, 0.8039], ["O", 0.5236, 0.0287, 0.0013], ["Si", 0.2568, 0.3602, 0.3882], ["O", 0.2371, 0.2282, 0.363], ["O", 0.5327, 0.7551, 0.2875], ["O", 0.0695, 0.908, 0.8206], ["O", 0.0604, 0.3196, 0.8209], ["O", 0.074, 0.7204, 0.9243], ["O", 0.1985, 0.7813, 0.5021], ["O", 0.8353, 0.7125, 0.7959], ["O", 0.6829, 0.8877, 0.176], ["Al", 0.9219, 0.829, 0.0785], ["Al", 0.5998, 0.7701, 0.1429], ["Si", 0.9929, 0.2109, 0.8724], ["Al", 0.7803, 0.9838, 0.9199], ["O", 0.6649, 0.8818, 0.8935], ["Al", 0.8874, 0.1047, 0.4015], ["O", 0.9745, 0.5277, 0.2542], ["O", 0.0963, 0.8744, 0.3075], ["Si", 0.3611, 0.8199, 0.7795], ["O", 0.3418, 0.4536, 0.7141], ["O", 0.7855, 0.0842, 0.2922], ["O", 0.8381, 0.0317, 0.5224], ["Si", 0.0795, 0.5497, 0.3385], ["Al", 0.1033, 0.67, 0.5618], ["O", 0.6502, 0.426, 0.0108], ["O", 0.8845, 0.8699, 0.9355], ["Si", 0.8071, 0.705, 0.4592], ["O", 0.2509, 0.2333, 0.0252], ["O", 0.607, 0.7783, 0.685]]}, "structure_after_r2scan": {"lattice_angstrom": [[11.94, -0.01, 0.1], [-0.01, 11.9, 0.326], [0.1, 0.326, 11.402]], "sites_fractional": [["O", 0.1113, 0.482, 0.6658], ["O", 0.3616, 0.6025, 0.2038], ["O", 0.5346, 0.477, 0.1945], ["O", 0.4525, 0.8961, 0.8296], ["O", 0.0547, 0.8949, 0.0831], ["O", 0.3465, 0.3967, 0.1177], ["O", 0.2325, 0.9883, 0.4343], ["Si", 0.1961, 0.8579, 0.3961], ["O", 0.648, 0.6495, 0.0892], ["O", 0.2295, 0.0149, 0.9746], ["O", 0.8094, 0.6555, 0.3467], ["O", 0.6257, 0.0963, 0.174], ["O", 0.5171, 0.5145, 0.8597], ["O", 0.5774, 0.1355, 0.4089], ["Al", 0.4435, 0.8714, 0.3143], ["O", 0.3622, 0.4116, 0.3401], ["Si", 0.5222, 0.0503, 0.4999], ["Al", 0.6607, 0.181, 0.2918], ["O", 0.0157, 0.7003, 0.6909], ["Si", 0.2055, 0.6878, 0.9486], ["O", 0.0197, 0.0723, 0.3372], ["Si", 0.8584, 0.6014, 0.2299], ["Si", 0.3799, 0.2842, 0.0532], ["Al", 0.8856, 0.6166, 0.7081], ["Si", 0.6451, 0.5174, 0.1199], ["O", 0.7356, 0.0847, 0.8007], ["Al", 0.6898, 0.4386, 0.3641], ["O", 0.1448, 0.6449, 0.2767], ["O", 0.4981, 0.9206, 0.4484], ["Al", 0.9003, 0.9142, 0.5748], ["Al", 0.975, 0.7774, 0.8367], ["Al", 0.7482, 0.0588, 0.6463], ["O", 0.1404, 0.4312, 0.3563], ["O", 0.0315, 0.5939, 0.4673], ["Si", 0.0054, 0.403, 0.7177], ["O", 0.2552, 0.8019, 0.8628], ["Al", 0.383, 0.5485, 0.8232], ["O", 0.4622, 0.7103, 0.499], ["O", 0.6646, 0.7566, 0.4629], ["O", 0.4093, 0.0866, 0.5613], ["Si", 0.0808, 0.0023, 0.7275], ["O", 0.884, 0.2471, 0.426], ["Al", 0.034, 0.9698, 0.2169], ["O", 0.763, 0.4127, 0.4923], ["O", 0.7676, 0.2194, 0.6336], ["Al", 0.1645, 0.1081, 0.3337], ["O", 0.4343, 0.1869, 0.14], ["O", 0.5001, 0.8149, 0.0433], ["O", 0.0588, 0.1604, 0.9871], ["Si", 0.5314, 0.9077, 0.9428], ["Al", 0.2922, 0.0053, 0.5841], ["O", 0.2778, 0.5814, 0.9257], ["Al", 0.1567, 0.8908, 0.9699], ["Al", 0.2596, 0.7016, 0.2094], ["O", 0.6663, 0.32, 0.2933], ["O", 0.1594, 0.0789, 0.1792], ["O", 0.8842, 0.697, 0.13], ["O", 0.4722, 0.3152, 0.9528], ["Si", 0.5014, 0.0708, 0.1264], ["O", 0.5976, 0.5507, 0.3991], ["O", 0.2285, 0.7571, 0.0668], ["Al", 0.3357, 0.7155, 0.579], ["Si", 0.5621, 0.6755, 0.4087], ["O", 0.8733, 0.2453, 0.8754], ["O", 0.3829, 0.6858, 0.7353], ["O", 0.6172, 0.996, 0.5924], ["O", 0.2058, 0.0428, 0.6951], ["Si", 0.1814, 0.1223, 0.0373], ["Al", 0.5858, 0.8435, 0.5637], ["O", 0.7864, 0.0528, 0.0389], ["O", 0.6505, 0.3301, 0.8195], ["O", 0.8875, 0.9355, 0.1956], ["O", 0.7538, 0.5078, 0.2142], ["O", 0.3045, 0.8117, 0.3145], ["Si", 0.4002, 0.4744, 0.2148], ["O", 0.2591, 0.3664, 0.5397], ["O", 0.88, 0.8158, 0.4757], ["Al", 0.7228, 0.8036, 0.7776], ["O", 0.2538, 0.5917, 0.5745], ["Si", 0.5758, 0.3993, 0.9074], ["O", 0.8044, 0.6284, 0.5858], ["O", 0.342, 0.8641, 0.6384], ["Si", 0.8383, 0.3091, 0.5375], ["O", 0.44, 0.9776, 0.211], ["O", 0.8049, 0.9118, 0.698], ["O", 0.0035, 0.1026, 0.7747], ["Si", 0.2446, 0.4604, 0.6333], ["O", 0.9177, 0.4874, 0.7712], ["Si", 0.7603, 0.0044, 0.1717], ["O", 0.0326, 0.9479, 0.6133], ["O", 0.948, 0.3423, 0.6114], ["Al", 0.7532, 0.2346, 0.7948], ["O", 0.5175, 0.0323, 0.9919], ["Si", 0.2472, 0.3575, 0.3983], ["O", 0.2264, 0.228, 0.3713], ["O", 0.531, 0.7516, 0.2863], ["O", 0.0726, 0.9008, 0.8321], ["O", 0.0683, 0.3127, 0.8054], ["O", 0.0727, 0.7019, 0.9302], ["O", 0.1957, 0.7734, 0.5135], ["O", 0.8358, 0.7109, 0.8099], ["O", 0.687, 0.8871, 0.1739], ["Al", 0.9172, 0.8348, 0.0851], ["Al", 0.6033, 0.7735, 0.142], ["Si", 0.9999, 0.205, 0.8653], ["Al", 0.7811, 0.9846, 0.912], ["O", 0.6628, 0.8869, 0.8956], ["Al", 0.8887, 0.1114, 0.3912], ["O", 0.9631, 0.5225, 0.2637], ["O", 0.092, 0.8689, 0.3162], ["Si", 0.3639, 0.8157, 0.7753], ["O", 0.328, 0.4478, 0.7378], ["O", 0.7855, 0.0911, 0.2838], ["O", 0.8379, 0.039, 0.5196], ["Si", 0.0715, 0.5484, 0.3427], ["Al", 0.105, 0.6489, 0.5781], ["O", 0.6584, 0.4357, 0.0137], ["O", 0.8811, 0.8701, 0.9367], ["Si", 0.8015, 0.709, 0.4713], ["O", 0.263, 0.2294, 0.0144], ["O", 0.6099, 0.7755, 0.6944]]}, "run_times": ["r²SCAN and HSE06 on the channel's crystal in our DFT code (8 atoms): 28 s on 16 vCPUs (AMD EPYC).", "melt, quench and vibrations of the glass with PET-MAD, 6 runs (121 atoms): 1,973 to 2,787 s each on 4 vCPUs (AMD EPYC).", "r²SCAN relaxation of the glass in our DFT code, 6 runs (121 atoms): 88 to 274 s each on 16 vCPUs (AMD EPYC).", "levels of the glass in our DFT code, once with HSE06 and twice with dielectric-dependent PBE0, 6 runs (121 atoms): 221 to 248 s each on 16 vCPUs (AMD EPYC).", "melt and quench of the insulator on the channel with PET-MAD, 10 runs (265 atoms): 907 to 1,501 s each on 16 vCPUs (AMD EPYC, Intel Xeon).", "r²SCAN relaxation of the stack in our DFT code, 10 runs (265 atoms): 253 to 641 s each on 16 vCPUs (Intel Xeon)."]}